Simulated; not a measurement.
{"formula": "V2NiPd8", "space_group": "C2/m", "property": "plasma frequency and Fermi velocity", "method": {"name": "r²SCAN", "program": "The DFT code and BoltzTraP2 26.3.1", "known_error": "In our tests on 28 metals, its plasma frequencies missed the measured ones by 13% in the median and were mostly too high, most of all in the magnets Fe and FeSn, at 1.7 and 2.6 times the measured."}, "notes": ["BoltzTraP2 interpolated the bands from 7676 irreducible k-points. The sums over the Fermi surface are at 300 K, without spin–orbit coupling. The plasma frequency is Drude's, unscreened. All electrons are taken to have one mean free path λ, which isn't calculated. Correlations that make electrons heavier are left out.", "These are the figures of the magnetic order that is given, and can change much with that order.", "The remaining notes are on the crystal's structure and ground state.", "r²SCAN can give a metal moments that are too large, or that the real one lacks, and can choose the wrong order."], "values": {"plasma_frequency_eV": 3.21, "rms_fermi_velocity_1e5_m_per_s": 2.98, "resistivity_times_mean_free_path_1e-16_ohm_m2": 16.4, "lowest_plasma_frequency_eV": 3.02, "highest_plasma_frequency_eV": 3.52, "resistivity_times_mean_free_path_along_best_axis_1e-16_ohm_m2": 14.0, "resistivity_times_mean_free_path_along_worst_axis_1e-16_ohm_m2": 18.1, "spin_polarisation_of_current_percent": -27}, "structure": {"cell": {"a": 13.768, "b": 3.91, "c": 6.102, "beta": 105.75}, "sites": [["V", "4i", 0.2759, 0, 0.3551], ["Ni", "2a", 0, 0, 0], ["Pd", "4i", 0.0971, 0, 0.4566], ["Pd", "4i", 0.1791, 0, 0.9165], ["Pd", "4i", 0.3567, 0, 0.8033], ["Pd", "4i", 0.4554, 0, 0.2663]], "relaxed_in": "r²SCAN", "starting_structure": "a calculated one from the Alexandria database"}, "ground_state": {"method": "r²SCAN", "program": "dft", "energy_above_hull_meV_per_atom": 53, "magnetic_order": "ferrimagnetic"}, "notes_on_the_results": {"notes": ["The plasma frequency is 3.52 eV at 5° from c, 3.07 at 5° from the normal to the bc plane and 3.02 along b, with a root mean square of 3.21.", "The resistivity times λ is 14.0 × 10⁻¹⁶ Ω m² at 5° from the normal to the ab plane, 17.8 along b and 18.1 at 5° from a, with a harmonic mean of 16.4.", "The mean plasma frequency is 1.94 eV for the majority spin and 2.56 eV for the minority spin, which add in squares. In these sums the two spins have 0.42 and 0.22 states per eV and atom, with root-mean-square velocities of 2.21 and 4.08 × 10⁵ m/s. With one relaxation time, the current's spin polarisation is 27%, in favour of the minority spin."]}, "run_times": {"this_property": ["r²SCAN single point with band energies, 35 runs (11 atoms, 600 k-points, spin-polarised): from 26 s (bands at 316 k-points) to 2.1 min (bands at 404 k-points) on 16 vCPUs, summing to 43 min.", "BoltzTraP2, band interpolation and Boltzmann transport, 4 runs (11 atoms): from 7 s (16 bands, 128 irreducible k-points) to 61 s (17 bands, 2,799 irreducible k-points) on 4 vCPUs (AMD EPYC), summing to 86 s.", "BoltzTraP2, band interpolation and Boltzmann transport (11 atoms, 17 bands, 7,676 irreducible k-points): 2.6 min on 32 vCPUs (AMD EPYC).", "Together these used 13 vCPU-hours."]}}